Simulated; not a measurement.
{"material": "amorphous Sb₃₅Ag₇Se₅₈", "nominal_atomic_percent": {"Ag": 7.0, "Sb": 35.0, "Se": 58.0}, "how_its_cells_were_made": "The learned potential PET-MAD-S 1.6 cooled 6 melts of about 100 atoms (starting temperature 1000 to 1200 K) at 8.2 to 9.2 K/ps, under 1 GPa and with its pressure corrected to DFT's, to 45% of their starting temperature, and then to 300 K in a few ps. VASP, in r²SCAN+rVV10 without spin, then relaxed each glass's atoms and volume at 0 K. The melts were cooled under a load, which was chosen to bring six trial glasses near their measured densities. So fast a quench leaves more disorder than a real glass has, and the composition may really crystallise or unmix.", "cells": 6, "density": {"method": "The volume that VASP's r²SCAN+rVV10 gave after the learned potential's quench.", "known_error": "It was about 4% under the measured density in 32 chalcogenide glasses and films.", "g_per_cm3": 5.47}, "thermal_conductivity": {"method": "Calculated by the harmonic theory of Allen and Feldman, in r²SCAN+rVV10 without spin, by our plane-wave PAW DFT code. That relaxed each cell's atoms again at its volume, to 0.003 eV/Å, and found its force constants by perturbation theory, at 420 eV and Γ. They were interpolated to 4×4×4 wavevectors, with the long-ranged forces of the Born charges. Those forces are left out in cells 1, 2, 3, 4 and 6, where the filled and empty levels at that k-point, which may be a defect's, lie within 0.5 eV, and the levels there are smeared by 0.05 eV. A mode's diffusivity sums its couplings to the others by the heat flux, and we gave that sum's delta function a Gaussian's standard deviation of 0.32 to 0.34 meV, which is four spacings of the lower half of the modes. The modes have Bose–Einstein statistics, and the structure is frozen at every temperature. Anharmonicity, the long free paths of sound waves, any electrons' heat and a film's interfaces are left out.", "known_error": "It usually reads low, and it failed its check on changes. For about 35 chalcogenide glasses and films at room temperature, it gave a median of about 0.75 of the measured value, and 0.6 to 1.15 for eight in ten. Most bulk selenides read about 0.7, as did Ge₂Sb₂Te₅, the best-measured film, while one laboratory's films and two Te-rich glasses mostly read high. It followed the changes among bulk Ge–Ga–Se glasses, but among like tellurides it did worse than assuming none. Other temperatures are unchecked, and many such glasses soften or crystallise below 600 K.", "numerical_tests": "In tests on about ten chalcogenide cells, another k-point moved the value at 300 K by up to 4%, and the recommended 500 eV by about 1% at most. Leaving out the Born charges' forces lowered it by 2 to 6%. VASP's force constants, with our own sum, gave 7% more in one cell. Twice the atoms moved GeSe₂'s by −1 ± 3%.", "cautions": ["Some of these results are doubtful; see the notes after them."], "at_300_k_w_per_m_k": 0.185, "its_standard_error_over_the_cells": 0.005, "by_cell_at_300_k_w_per_m_k": {"1": 0.182, "2": 0.186, "3": 0.2, "4": 0.2, "5": 0.173, "6": 0.168}, "thermal_diffusivity_at_300_k_mm2_per_s": 0.134, "by_temperature_w_per_m_k": {"100 K": 0.165, "150 K": 0.177, "200 K": 0.181, "250 K": 0.184, "300 K": 0.185, "400 K": 0.186, "500 K": 0.187, "600 K": 0.187}, "notes_on_the_results": {"cautions": ["In cells 1 and 4, some interpolated modes away from Γ are imaginary, and are left out."]}}, "minimum_thermal_conductivity": {"method": "Cahill and Pohl's formula, for comparison, with the speeds of sound from Voigt's averages of VASP's r²SCAN+rVV10 elastic constants. For those a learned potential proposed how the ions follow a strain.", "known_error": "It reads high. For about 35 chalcogenides, the value at 300 K was a median 1.3 times the measured one, and 1.1 to 2.1 for eight in ten. Such cells' Young's moduli average about 14% under the measured ones, so the speeds are probably a little low.", "longitudinal_and_transverse_speeds_km_per_s": [2.38, 1.26], "at_300_k_w_per_m_k": 0.28, "at_high_temperature_w_per_m_k": 0.29}, "thermodynamics": {"method": "Our harmonic sums over the same r²SCAN+rVV10 modes of our DFT code, at constant volume.", "known_error": "They weren't checked against measurements. They leave out anharmonicity, expansion, the glass transition and the configurational entropy.", "heat_capacity_j_per_g_k": {"100 K": 0.202, "150 K": 0.23, "200 K": 0.242, "250 K": 0.248, "300 K": 0.252, "400 K": 0.255, "500 K": 0.257, "600 K": 0.258}, "vibrational_entropy_at_300_k_j_per_k_and_mole_of_atoms": 45.6, "zero_point_energy_mev_per_atom": 21.2}, "vibrations": {"method": "Our sums over the same harmonic r²SCAN+rVV10 modes and Allen–Feldman diffusivities of our DFT code, with the cells pooled. A participation ratio is 1 where all atoms share a mode's energy equally.", "known_error": "They weren't checked against measurements. In four cells of various glasses, VASP's wavenumbers agreed within about 5 cm⁻¹ (root mean square). So small a cell describes the lowest band poorly, and overstates a localised mode's participation ratio.", "columns": ["per cent of the modes", "their mean diffusivity in mm²/s", "per cent of the conductivity at 300 K", "their mean participation ratio at Γ", "per cent of the infrared intensity at Γ, by the Born charges of cell 5"], "by_wavenumber_per_cm": {"0 to 20": [2.7, 0.462, 9.7, 0.33, 0.4], "20 to 40": [10.7, 0.271, 22.2, 0.44, 2.6], "40 to 60": [13.5, 0.202, 20.8, 0.48, 4.1], "60 to 80": [12.2, 0.155, 14.4, 0.46, 6.1], "80 to 100": [11.0, 0.125, 10.4, 0.41, 6.6], "100 to 120": [7.9, 0.086, 5.1, 0.29, 6.8], "120 to 140": [5.4, 0.058, 2.3, 0.18, 12.8], "140 to 160": [5.6, 0.062, 2.6, 0.17, 14.2], "160 to 180": [7.4, 0.069, 3.7, 0.23, 18.5], "180 to 200": [9.3, 0.067, 4.5, 0.28, 16.1], "200 to 220": [10.1, 0.051, 3.7, 0.25, 9.0], "220 to 240": [4.0, 0.02, 0.5, 0.1, 2.6], "240 to 260": [0.1, 0.002, 0.0, 0.03, 0.0]}}, "run_times": ["r²SCAN+rVV10 relaxation, perturbation theory and Allen–Feldman sums in our DFT code, 5 runs (100 atoms): 3,499 to 4,087 s each on 16 vCPUs (AMD EPYC).", "r²SCAN+rVV10 relaxation, perturbation theory with a field and Allen–Feldman sums in our DFT code (100 atoms): 3,821 s on 16 vCPUs (AMD EPYC)."]}